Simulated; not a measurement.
{"formula": "HfCuSiAs", "space_group": "P4/nmm", "property": "Raman spectrum", "method": {"name": "harmonic modes at Γ, from force constants by perturbation theory in r²SCAN", "program": "The DFT code, with our own scripts for the modes and their symmetries", "known_error": "In our tests on 8 metals, half of 23 measured Raman lines were met within 2.1%, but three were 13 to 15% off."}, "notes": ["Only a few kinds of bond are examined in naming a mode's motion, so it may also stretch others.", "The lines' areas aren't calculated.", "The k-points can move a metal's low modes far: in our tests a denser mesh raised one by half in one metal, and made a large imaginary one real in another.", "The values leave out spin–orbit coupling."], "caution": "Some of these results are doubtful; see the notes after them.", "values": {"lines_allowed_by_symmetry": 8, "strongest_line_cm-1": null, "strongest_line_percent_of_area": null, "strongest_line_efficiency_1e-9_per_cm_per_sr": null, "total_efficiency_1e-9_per_cm_per_sr": null, "lines": [{"frequency_cm-1": 81, "symmetry": "Eg", "kinetic_energy_and_motion": "Hf 74%, As 24%"}, {"frequency_cm-1": 118, "symmetry": "B1g", "kinetic_energy_and_motion": "Cu 100%; stretches Cu–As"}, {"frequency_cm-1": 144, "symmetry": "A1g", "kinetic_energy_and_motion": "Hf 87%"}, {"frequency_cm-1": 181, "symmetry": "Eg", "kinetic_energy_and_motion": "Cu 79%"}, {"frequency_cm-1": 198, "symmetry": "A1g", "kinetic_energy_and_motion": "As 87%; stretches Cu–As"}, {"frequency_cm-1": 225, "symmetry": "Eg", "kinetic_energy_and_motion": "As 66%, Cu 19%, Hf 15%; stretches Cu–As"}, {"frequency_cm-1": 300, "symmetry": "Eg", "kinetic_energy_and_motion": "Si 100%; stretches Si–Si"}, {"frequency_cm-1": 317, "symmetry": "B1g", "kinetic_energy_and_motion": "Si 100%"}], "optical_modes_by_where_symmetry_allows_them": {"Raman": "2A1g + 2B1g + 4Eg", "infrared": "3A2u + 3Eu"}}, "structure": {"origin_choice": 2, "cell": {"a": 3.622, "c": 9.675}, "sites": [["Hf", "2c", 0.25, 0.25, 0.2813], ["Cu", "2a", 0.75, 0.25, 0], ["Si", "2b", 0.75, 0.25, 0.5], ["As", "2c", 0.25, 0.25, 0.8211]], "relaxed_in": "r²SCAN", "starting_structure": "a calculated one from the Materials Project"}, "ground_state": {"method": "r²SCAN", "program": "dft", "energy_above_hull_meV_per_atom": 12, "magnetic_order": "none"}, "notes_on_the_results": {"notes": ["In r²SCAN the crystal has no gap, so any laser would be in resonance.", "A separate calculation of its harmonic spectrum, by frozen waves, found no imaginary mode at its own wavevectors."]}, "run_times": {"this_property": ["r²SCAN DFPT Γ-point phonons with their ground state (8 atoms, 726 k-points): 6.7 min on 16 vCPUs (AMD EPYC)."]}}